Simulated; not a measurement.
{"formula": "NaFeCmWO6", "space_group": "P2_1", "property": "orbital make-up of the electronic states", "method": {"name": "r²SCAN+U (U = 2.5 eV on Fe and 3 eV on W), with Löwdin's projections of the states", "program": "our DFT code", "known_error": "In our tests on eleven compounds of Cr to Ni, VASP's U, which acts on other orbitals than our DFT code's, gave the d states 1 to 9 points more of the valence edge, in one made the lowest empty state another band's, and moved the d states' centre up by up to 0.4 eV and the anion's p down by up to 0.6 in the five where those were compared, while another choice of orbitals often changes a share by 10 to 60% of itself."}, "notes": ["Our DFT code projects the states on free atoms' orbitals, made orthogonal by Löwdin's method, and our own script averages over energy, so counts and shares are approximate.", "A shell's centre is the mean energy of the middle 80% of its filled states, over all its element's atoms, and its marks are the means around their 10% and 90% points. Its count includes its share of the bonds, so a formally empty shell has one too.", "What a shell has below the lowest energy that is counted, as in the 2s bands of N, O and F, is left out, so its count can be short.", "Energies are from the valence-band top, and states are counted down to −12 eV. A shell may have gaps between its marks, so its centre is a mean and needn't be a level. Weight in a distant band can pull a mark far out, and the centre too.", "The U lowers the filled states of the shell that it acts on and raises the empty ones, so these figures depend on its size.", "In reality the 5f states of Cm are much changed by spin–orbit coupling and by correlation, which are left out, so their figures are only a rough guide.", "The shares of the highest filled and the lowest empty state are means over any states that are degenerate with them. Those within 0.3 eV can differ, since a flatter band nearby can outweigh that state.", "The rest of the states lies in shells that aren't named, such as most elements' outer s, or in no orbital, as between the atoms. Most metals' empty p shells aren't projected on, so their neighbours' counts and shares take in part of that weight.", "The d shell of Cm is wide enough to take in part of the neighbours' states, so its weight in the filled states can be too high.", "These states are calculated without spin–orbit coupling, which would split W 5d.", "The remaining notes are on the crystal's structure and ground state.", "Nearly all the compounds of Cm from which the hull is built are copies of like elements' compounds, so a missing competing phase is likelier than usual.", "In our tests on oxides, the gap in r²SCAN with a U missed measured ones by 0.5 eV on average, and was about as often too wide as too narrow.", "r²SCAN+U can choose the wrong magnetic order, or give one to a crystal that really has none."], "caution": "The crystal's structure or ground state is in some doubt; see the notes after the results.", "structure": {"cell": {"a": 5.455, "b": 5.533, "c": 7.96, "beta": 90.38}, "sites": [["Na", "2a", 0.2508, 0, 0.4991], ["Fe", "2a", 0.2508, 0.5377, 0.2559], ["Cm", "2a", 0.262, 0.0804, 0.0004], ["W", "2a", 0.2393, 0.5298, 0.7336], ["O", "2a", 0.0465, 0.2147, 0.2797], ["O", "2a", 0.0765, 0.2341, 0.7124], ["O", "2a", 0.1561, 0.5, 0.9889], ["O", "2a", 0.3293, 0.5633, 0.5157], ["O", "2a", 0.4441, 0.7974, 0.8102], ["O", "2a", 0.4702, 0.8245, 0.1954]], "relaxed_in": "r²SCAN+U (U = 2.5 eV on Fe and 3 eV on W)", "starting_structure": "a guess, made by putting other elements into another crystal's structure, with its cell estimated from like compounds, by learned potentials and a fit to DFT's volumes"}, "values": {"filled_shells": {"Fe 3d": {"electrons_per_atom": 6.1, "centre_eV": -3.48, "lower_mark_eV": -6.3, "upper_mark_eV": -0.4}, "Cm 6d": {"electrons_per_atom": 1.2, "centre_eV": -4.52, "lower_mark_eV": -6.7, "upper_mark_eV": -2.2}, "Cm 5f": {"electrons_per_atom": 7.1, "centre_eV": -1.83, "lower_mark_eV": -3.3, "upper_mark_eV": -1.3}, "W 5d": {"electrons_per_atom": 3.0, "centre_eV": -5.97, "lower_mark_eV": -6.9, "upper_mark_eV": -3.8}, "O 2p": {"electrons_per_atom": 5.0, "centre_eV": -4.1, "lower_mark_eV": -6.5, "upper_mark_eV": -2.0}}, "shares_within_0.3_eV_of_the_valence_band_top_percent": {"Fe 3d": 83, "O 2p": 11, "W 5d": 3, "Cm 5f": 1, "the rest": 1}, "shares_within_0.3_eV_of_the_conduction_band_bottom_percent": {"W 5d": 57, "O 2p": 21, "Fe 3d": 9, "Cm 5f": 3, "Cm 6d": 3, "the rest": 7}, "shares_of_the_highest_filled_state_percent": {"Fe 3d": 84, "O 2p": 13, "W 5d": 2, "Cm 5f": 1, "the rest": 1}, "shares_of_the_lowest_empty_state_percent": {"W 5d": 57, "O 2p": 17, "Fe 3d": 13, "Cm 5f": 3, "Cm 6d": 3, "the rest": 6}}, "ground_state": {"method": "r²SCAN+U", "program": "our DFT code", "energy_above_hull_meV_per_atom": 0, "magnetic_order": "antiferromagnetic"}, "notes_on_the_results": {"notes": ["The remaining notes are on the crystal's structure and ground state.", "The lowest calculated mixture of competing phases rests on the fitted energy of Fe, with which that metal's compounds are usually off by 0.1 eV for each of its atoms, and seldom by over 0.3. Alloys and other metal-rich compounds of Fe are left out in r²SCAN+U, and one of them might lower the mixture.", "The electrons with a U may settle in several states, and this is the lowest that a search found in this cell."]}, "run_times": {"this_property": ["Our DFT code, r²SCAN+U single point with density of states (40 atoms, 45 k-points, 420-point k-mesh for the density of states, spin-polarised): 17 min on 16 vCPUs (Intel Xeon)."]}}